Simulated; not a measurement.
{"material": "amorphous Al₀.₇Si₀.₃N₁.₁ on 4H-SiC", "family": "amorphous insulators on GaN and silicon carbide", "design": {"channel": "4H-SiC", "host": "Al", "guest": "Si", "share": 0.3, "nitrogen": 1}, "what": "one cell of amorphous Al₀.₇Si₀.₃N₁.₁", "formula": "Al49N77Si21", "method": "Quenched from the melt with the learned potential PET-MAD, which also gave the vibrations, and relaxed with its cell in r²SCAN (our DFT code). The gap with vibrations is from one snapshot, so its difference from the gap at rest is noisy. A gap is at Γ. It passes over one filled level for every 20 anions, and up to as many empty ones that are spread over fewer than ten atoms. Our DFT code is version 0.2.0, and VASP is version 6.6.1, in our patched build r10. PET-MAD gives forces in two ways, as the gradient of its energy and by a quicker direct prediction, which needn't agree with it. This cell was quenched with the gradient, and the glasses in the method's own check against measurements with the direct forces. The optical permittivity is from r²SCAN in VASP.", "check_against_measurements": {"summary": "Barriers for holes were compared with 18 photoemission values from three groups, mostly of simple oxides on GaN. A change of insulator within one group's values was 0.63 eV off, against 1.03 eV for predicting no change, but among the metal oxides alone it was hardly better than predicting no change. Barriers for electrons failed the same check (1.6 eV off, no better than no change), and oxynitrides, the interface's own dipole and the other properties are unchecked.", "properties": {"barrier for holes": {"bar": "missed, with an error in a change of 0.63 eV, where 0.5 was allowed and predicting no change gives 1.03", "least_change_taken_as_resolved": "0.65 eV"}}, "failed": {"barrier for electrons": "an error in a change of 1.63 eV, against a bar of 0.50 and 1.60 for predicting no change"}}, "known_limit": "Against 12 measured cases on GaN and SiC, ten of this method's conduction edges were within about 0.8 eV, as often high as low. MgO's was about 3 eV too low, and that of an oxide of Al and Ti 1.5 eV too high. So a change in the barrier for electrons between insulators was no better than predicting none.", "caveats": ["By our own rule, a cell is partly crystallised if its cations' strongest Bragg peak is over half a perfect crystal's. Glassy ones have 0.15 to 0.4 of it, and some lie between.", "The hybrid's gaps of these glasses can miss those of real films by about 2 eV either way. Silica's is 9.9 eV against a measured 8.9 (Afanas'ev and Stesmans, 2000), and MgO's barriers on GaN are 2.3 eV for holes and 0.1 for electrons, against a measured 1.2 and 2.8 (Supardan and colleagues, 2019)."], "quench_ps": 13.8, "partly_crystallised": false, "density_g_cm3": 2.818, "optical_permittivity_zz": 4.058, "gap_ev": {"r2scan": 2.759, "hse06": 3.548, "dielectric_dependent_pbe0": 4.255, "dielectric_dependent_pbe0_with_vibrations": 3.999}, "cations": {"Al": {"anions_around": 3.918, "median_bond_angstrom": 1.895}, "Si": {"anions_around": 4.0, "median_bond_angstrom": 1.732}}, "largest_force_left_ev_angstrom": 0.037, "structure_from_learned_potential": {"lattice_angstrom": [[12.103, 0.0, 0.0], [0.0, 12.103, 0.0], [0.0, 0.0, 12.103]], "sites_fractional": [["N", 0.023, 0.226, 0.8626], ["Al", 0.4172, 0.4831, 0.8166], ["Al", 0.1956, 0.5036, 0.8871], ["Al", 0.5173, 0.1114, 0.8259], ["Al", 0.9693, 0.2072, 0.0007], ["Al", 0.6583, 0.4337, 0.4761], ["N", 0.9734, 0.6566, 0.1096], ["N", 0.6246, 0.1779, 0.7252], ["Al", 0.0748, 0.0005, 0.5522], ["N", 0.9574, 0.6047, 0.6607], ["N", 0.5336, 0.1661, 0.4663], ["N", 0.8526, 0.8656, 0.1666], ["Al", 0.143, 0.298, 0.811], ["Si", 0.5309, 0.9009, 0.4485], ["N", 0.1534, 0.059, 0.4102], ["Si", 0.1484, 0.9188, 0.0731], ["N", 0.3565, 0.8094, 0.6988], ["N", 0.0743, 0.0029, 0.1809], ["N", 0.0125, 0.0123, 0.7042], ["N", 0.4532, 0.6082, 0.5697], ["Al", 0.9815, 0.2913, 0.1961], ["N", 0.2099, 0.225, 0.6902], ["N", 0.556, 0.8973, 0.5843], ["Al", 0.8139, 0.1637, 0.1653], ["Si", 0.9732, 0.4983, 0.7619], ["Al", 0.4841, 0.711, 0.0959], ["Si", 0.7854, 0.4897, 0.815], ["N", 0.7784, 0.7023, 0.9846], ["Si", 0.0234, 0.3792, 0.4158], ["Si", 0.2479, 0.7354, 0.2304], ["N", 0.0451, 0.9236, 0.9744], ["Si", 0.4155, 0.0946, 0.5107], ["N", 0.0939, 0.2517, 0.0971], ["N", 0.6886, 0.5737, 0.5273], ["N", 0.3316, 0.2099, 0.4655], ["N", 0.9439, 0.9874, 0.4593], ["Al", 0.6153, 0.3315, 0.2442], ["Al", 0.7395, 0.8343, 0.0701], ["N", 0.8694, 0.2913, 0.0884], ["N", 0.703, 0.4122, 0.9015], ["N", 0.6172, 0.3577, 0.0902], ["Al", 0.6164, 0.8341, 0.2722], ["Al", 0.6441, 0.2166, 0.559], ["N", 0.8233, 0.0688, 0.8284], ["Al", 0.2077, 0.5232, 0.6716], ["Al", 0.1798, 0.1192, 0.1346], ["Al", 0.8899, 0.7305, 0.2168], ["N", 0.4317, 0.2232, 0.0772], ["N", 0.5467, 0.7615, 0.3886], ["Al", 0.5911, 0.5876, 0.6476], ["N", 0.3707, 0.1563, 0.8522], ["N", 0.4899, 0.3709, 0.8877], ["N", 0.9494, 0.3995, 0.2939], ["Si", 0.3653, 0.2764, 0.1939], ["Al", 0.0002, 0.7452, 0.7152], ["Al", 0.6282, 0.2892, 0.8406], ["N", 0.1919, 0.6351, 0.5642], ["Al", 0.0926, 0.9405, 0.8321], ["Al", 0.6848, 0.6268, 0.0858], ["Al", 0.9477, 0.9613, 0.0897], ["N", 0.6223, 0.9584, 0.351], ["N", 0.2521, 0.0119, 0.0424], ["N", 0.1755, 0.613, 0.2343], ["N", 0.701, 0.35, 0.5931], ["N", 0.7744, 0.7739, 0.5387], ["Al", 0.7467, 0.062, 0.9584], ["N", 0.1044, 0.4531, 0.7627], ["N", 0.7191, 0.3956, 0.3346], ["Si", 0.5686, 0.8807, 0.9065], ["Si", 0.2147, 0.185, 0.3728], ["Si", 0.883, 0.6039, 0.0161], ["Si", 0.2147, 0.5303, 0.4656], ["Si", 0.7501, 0.1103, 0.7173], ["Al", 0.4519, 0.9249, 0.6893], ["Al", 0.8364, 0.0775, 0.5233], ["N", 0.8678, 0.4096, 0.7299], ["N", 0.9183, 0.172, 0.2827], ["N", 0.8717, 0.8038, 0.7581], ["Al", 0.5505, 0.6797, 0.8802], ["Si", 0.4079, 0.494, 0.5074], ["Al", 0.1829, 0.3833, 0.0637], ["Al", 0.8283, 0.4987, 0.2707], ["Al", 0.1677, 0.7681, 0.491], ["N", 0.8668, 0.0824, 0.0497], ["Al", 0.3331, 0.0118, 0.9145], ["Si", 0.5754, 0.4418, 0.9817], ["N", 0.6271, 0.7517, 0.1513], ["N", 0.3951, 0.0696, 0.6461], ["N", 0.6331, 0.8008, 0.7994], ["Al", 0.228, 0.2909, 0.555], ["N", 0.1334, 0.2877, 0.4279], ["N", 0.9051, 0.54, 0.887], ["N", 0.4848, 0.7832, 0.966], ["N", 0.2952, 0.5632, 0.7862], ["N", 0.7459, 0.1658, 0.4428], ["N", 0.6209, 0.1714, 0.9462], ["Al", 0.8987, 0.8412, 0.4803], ["N", 0.2795, 0.4372, 0.5618], ["N", 0.9143, 0.3459, 0.4991], ["Al", 0.8045, 0.6377, 0.6178], ["N", 0.729, 0.6009, 0.7482], ["Al", 0.8762, 0.9492, 0.7413], ["Al", 0.0308, 0.6131, 0.5273], ["N", 0.0161, 0.7546, 0.4841], ["Al", 0.9552, 0.1448, 0.7624], ["N", 0.3361, 0.5472, 0.3883], ["Al", 0.6381, 0.1066, 0.3492], ["N", 0.3848, 0.679, 0.2085], ["N", 0.5021, 0.395, 0.4871], ["N", 0.1455, 0.5348, 0.0217], ["Al", 0.7019, 0.6871, 0.4276], ["N", 0.2369, 0.9923, 0.7862], ["N", 0.2656, 0.7916, 0.3656], ["N", 0.244, 0.3562, 0.9183], ["N", 0.194, 0.902, 0.5617], ["N", 0.3, 0.3978, 0.1611], ["Al", 0.3719, 0.2759, 0.9436], ["Al", 0.0141, 0.0499, 0.3217], ["N", 0.7649, 0.9934, 0.6357], ["Al", 0.7693, 0.3863, 0.0474], ["N", 0.1791, 0.7843, 0.116], ["N", 0.7953, 0.5227, 0.1088], ["Al", 0.8358, 0.2804, 0.3787], ["N", 0.2691, 0.1809, 0.2442], ["Al", 0.766, 0.7324, 0.8339], ["N", 0.8073, 0.6498, 0.3163], ["N", 0.5579, 0.5769, 0.0121], ["N", 0.8532, 0.1889, 0.6491], ["N", 0.5063, 0.5908, 0.7725], ["Al", 0.2636, 0.9417, 0.4229], ["N", 0.6552, 0.1764, 0.2005], ["Al", 0.3861, 0.6658, 0.6975], ["N", 0.4803, 0.9689, 0.8413], ["N", 0.1242, 0.8043, 0.7616], ["Si", 0.2939, 0.1197, 0.7333], ["Si", 0.1135, 0.6409, 0.1094], ["Si", 0.2321, 0.8677, 0.6988], ["Si", 0.8386, 0.3302, 0.6149], ["Si", 0.4553, 0.2793, 0.4209], ["Al", 0.6865, 0.8598, 0.6415], ["N", 0.4073, 0.9768, 0.4338], ["N", 0.4705, 0.3035, 0.2861], ["N", 0.6701, 0.9366, 0.9868], ["Si", 0.573, 0.2126, 0.0771], ["Al", 0.3027, 0.5292, 0.2319], ["N", 0.0815, 0.502, 0.4445], ["Al", 0.4077, 0.6943, 0.3683]]}, "structure_after_r2scan": {"lattice_angstrom": [[12.129, 0.07, 0.227], [0.07, 12.201, 0.099], [0.227, 0.099, 11.913]], "sites_fractional": [["N", 0.0201, 0.2272, 0.8598], ["Al", 0.413, 0.4851, 0.8207], ["Al", 0.1916, 0.5029, 0.8853], ["Al", 0.5194, 0.1108, 0.8349], ["Al", 0.9698, 0.205, 0.0016], ["Al", 0.6582, 0.4326, 0.4794], ["N", 0.9732, 0.6564, 0.108], ["N", 0.6233, 0.1732, 0.7263], ["Al", 0.0752, 0.9992, 0.5528], ["N", 0.9591, 0.6085, 0.6591], ["N", 0.5326, 0.1677, 0.4655], ["N", 0.8442, 0.863, 0.1694], ["Al", 0.1432, 0.2988, 0.8125], ["Si", 0.532, 0.9014, 0.446], ["N", 0.1538, 0.0599, 0.4121], ["Si", 0.1448, 0.9196, 0.076], ["N", 0.3592, 0.8101, 0.6983], ["N", 0.0695, 0.002, 0.1846], ["N", 0.0144, 0.0127, 0.7056], ["N", 0.4543, 0.604, 0.5707], ["Al", 0.9807, 0.2927, 0.1946], ["N", 0.2125, 0.2257, 0.6926], ["N", 0.5581, 0.9022, 0.5826], ["Al", 0.8129, 0.1668, 0.1686], ["Si", 0.9742, 0.4969, 0.757], ["Al", 0.4881, 0.7113, 0.0958], ["Si", 0.7862, 0.4903, 0.8143], ["N", 0.7825, 0.7011, 0.984], ["Si", 0.0227, 0.3813, 0.4137], ["Si", 0.2478, 0.7354, 0.2279], ["N", 0.0432, 0.9256, 0.9785], ["Si", 0.4144, 0.0941, 0.5072], ["N", 0.0946, 0.2496, 0.095], ["N", 0.6905, 0.571, 0.5292], ["N", 0.3299, 0.2097, 0.4648], ["N", 0.9449, 0.9867, 0.4616], ["Al", 0.6148, 0.3319, 0.2465], ["Al", 0.7404, 0.8302, 0.0659], ["N", 0.8692, 0.2915, 0.0887], ["N", 0.7036, 0.4093, 0.8997], ["N", 0.6164, 0.3581, 0.0906], ["Al", 0.6289, 0.835, 0.2694], ["Al", 0.6393, 0.2154, 0.5628], ["N", 0.8243, 0.0688, 0.8312], ["Al", 0.208, 0.5267, 0.6684], ["Al", 0.1792, 0.119, 0.1357], ["Al", 0.889, 0.7292, 0.2181], ["N", 0.4323, 0.225, 0.0775], ["N", 0.548, 0.7629, 0.3876], ["Al", 0.5898, 0.5851, 0.6492], ["N", 0.3703, 0.1548, 0.8536], ["N", 0.491, 0.373, 0.8871], ["N", 0.9546, 0.404, 0.2892], ["Si", 0.3638, 0.2789, 0.1947], ["Al", 0.0034, 0.7405, 0.7275], ["Al", 0.6286, 0.2898, 0.8358], ["N", 0.1885, 0.6365, 0.5573], ["Al", 0.0916, 0.9404, 0.8334], ["Al", 0.6857, 0.6244, 0.0856], ["Al", 0.9428, 0.9618, 0.0951], ["N", 0.6274, 0.9581, 0.3484], ["N", 0.2513, 0.0093, 0.0465], ["N", 0.1767, 0.6135, 0.2364], ["N", 0.6963, 0.3477, 0.6005], ["N", 0.7751, 0.7722, 0.5384], ["Al", 0.7453, 0.0611, 0.9637], ["N", 0.1051, 0.4528, 0.7616], ["N", 0.7195, 0.3927, 0.335], ["Si", 0.5694, 0.8801, 0.9057], ["Si", 0.2132, 0.1855, 0.3751], ["Si", 0.8852, 0.6023, 0.0157], ["Si", 0.2149, 0.5301, 0.4609], ["Si", 0.7505, 0.1077, 0.7203], ["Al", 0.4512, 0.9276, 0.6899], ["Al", 0.8363, 0.0772, 0.5247], ["N", 0.869, 0.4121, 0.7249], ["N", 0.9171, 0.1748, 0.2848], ["N", 0.877, 0.8054, 0.7639], ["Al", 0.5517, 0.6809, 0.8792], ["Si", 0.4083, 0.4943, 0.5064], ["Al", 0.1821, 0.3841, 0.0666], ["Al", 0.8288, 0.4971, 0.2688], ["Al", 0.1666, 0.7702, 0.484], ["N", 0.864, 0.083, 0.0532], ["Al", 0.3324, 0.0088, 0.9148], ["Si", 0.5763, 0.4422, 0.9804], ["N", 0.6268, 0.749, 0.1502], ["N", 0.3921, 0.0671, 0.6435], ["N", 0.6354, 0.801, 0.7965], ["Al", 0.2261, 0.2935, 0.5555], ["N", 0.1325, 0.2889, 0.4304], ["N", 0.9056, 0.5362, 0.8856], ["N", 0.4843, 0.7839, 0.9655], ["N", 0.2927, 0.5646, 0.783], ["N", 0.7436, 0.1647, 0.4472], ["N", 0.6218, 0.1713, 0.9478], ["Al", 0.9007, 0.841, 0.4789], ["N", 0.2784, 0.4379, 0.5593], ["N", 0.9095, 0.3464, 0.4957], ["Al", 0.805, 0.6359, 0.6164], ["N", 0.7288, 0.6022, 0.7512], ["Al", 0.8778, 0.9491, 0.7439], ["Al", 0.0322, 0.6178, 0.5204], ["N", 0.0179, 0.7546, 0.4629], ["Al", 0.9545, 0.144, 0.7629], ["N", 0.3406, 0.5485, 0.3855], ["Al", 0.6401, 0.1053, 0.3518], ["N", 0.384, 0.6774, 0.2047], ["N", 0.5021, 0.3931, 0.4886], ["N", 0.1453, 0.5344, 0.0237], ["Al", 0.7009, 0.6865, 0.4288], ["N", 0.237, 0.9908, 0.788], ["N", 0.2694, 0.7954, 0.36], ["N", 0.2446, 0.3576, 0.9168], ["N", 0.1934, 0.8989, 0.5598], ["N", 0.2981, 0.3996, 0.1616], ["Al", 0.3719, 0.2758, 0.9428], ["Al", 0.0137, 0.0523, 0.3248], ["N", 0.7668, 0.9911, 0.6401], ["Al", 0.77, 0.3862, 0.0455], ["N", 0.1749, 0.784, 0.1165], ["N", 0.7958, 0.52, 0.1075], ["Al", 0.8339, 0.2791, 0.3802], ["N", 0.2676, 0.1822, 0.2431], ["Al", 0.7668, 0.7321, 0.8327], ["N", 0.8036, 0.6454, 0.3146], ["N", 0.5618, 0.5767, 0.0117], ["N", 0.8529, 0.1882, 0.6495], ["N", 0.5036, 0.5929, 0.7766], ["Al", 0.2664, 0.9427, 0.4195], ["N", 0.6539, 0.1791, 0.2037], ["Al", 0.3864, 0.6665, 0.6988], ["N", 0.4808, 0.9694, 0.8424], ["N", 0.1254, 0.8034, 0.7652], ["Si", 0.2942, 0.1194, 0.7346], ["Si", 0.1132, 0.6411, 0.1115], ["Si", 0.2337, 0.8663, 0.6979], ["Si", 0.8355, 0.3287, 0.6159], ["Si", 0.4538, 0.2807, 0.4221], ["Al", 0.6856, 0.8614, 0.6409], ["N", 0.4093, 0.979, 0.4286], ["N", 0.4669, 0.3086, 0.2854], ["N", 0.6697, 0.9343, 0.9849], ["Si", 0.5729, 0.2155, 0.0793], ["Al", 0.3056, 0.5312, 0.229], ["N", 0.082, 0.4994, 0.4474], ["Al", 0.4088, 0.6974, 0.363]]}, "run_times": ["r²SCAN and HSE06 on the channel's crystal in our DFT code (8 atoms): 8 s on 16 vCPUs (Intel Xeon).", "melt and quench of the insulator on the channel with PET-MAD, 10 runs (302 atoms): 740 to 1,794 s each on 16 vCPUs (AMD EPYC, Intel Xeon).", "r²SCAN relaxation of the stack in our DFT code, 10 runs (398 atoms): 158 to 605 s each on 16 vCPUs (AMD EPYC, Intel Xeon).", "melt, quench and vibrations of the glass with PET-MAD, on its energy's gradient, 6 runs (147 atoms): 5,078 to 6,105 s each on 4 vCPUs (AMD EPYC).", "r²SCAN relaxation of the glass in our DFT code, 6 runs (147 atoms): 90 to 313 s each on 16 vCPUs (AMD EPYC, Intel Xeon).", "levels of the glass in our DFT code, once with HSE06 and twice with dielectric-dependent PBE0, 6 runs (147 atoms): 158 to 411 s each on 16 vCPUs (AMD EPYC, Intel Xeon)."]}